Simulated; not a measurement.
{"formula": "Sr2FeRuO6", "space_group": "Fm-3m", "property": "altermagnetism and spin splitting", "method": {"name": "r²SCAN+U (U = 2.5 eV on Fe)", "program": "dft", "known_error": "Its classing of a given order agreed with a second analysis for all 137 antiferromagnets in our tests, so it is as sure as the calculated order and structure."}, "notes": ["These values belong to the calculated collinear order, which may well not be the real one, and another order would have others.", "The remaining notes are on the crystal's structure and ground state.", "r²SCAN+U can choose the wrong magnetic order, or give one to a crystal that really has none."], "caution": "The crystal's structure or ground state is in some doubt; see the notes after the results.", "values": {"is_altermagnet": false, "largest_spin_moment_within_a_sphere_μB": 3.92}, "structure": {"cell": {"a": 7.853}, "sites": [["Sr", "8c", 0.25, 0.25, 0.25], ["Fe", "4a", 0, 0, 0], ["Ru", "4b", 0.5, 0.5, 0.5], ["O", "24e", 0.253, 0, 0]], "relaxed_in": "r²SCAN+U (U = 2.5 eV on Fe)", "starting_structure": "a calculated one from the Materials Project"}, "ground_state": {"method": "r²SCAN+U", "program": "dft", "energy_above_hull_meV_per_atom": 0, "magnetic_order": "antiferromagnetic"}, "notes_on_the_results": {"notes": ["In the calculated order, spins are opposed in half of the Fe–Ru pairs at 3.93 Å and in half of the Fe–Fe pairs at 5.55 Å. The real crystal's pattern can be another.", "It isn't an altermagnet, since a translation takes one spin's atoms to the other's, which makes the two spins' bands the same at every k-point. None of the orders that were searched is one.", "The remaining notes are on the crystal's structure and ground state.", "In its magnetic order, a distortion shifts atoms by up to 0.03 Å, which is averaged out in the structure that is given.", "The crystal has moments on Ru, which has no U, and in our tests on such compounds the gap in r²SCAN+U was typically a third of HSE06's.", "The ground state leaves out spin–orbit coupling, which is strong on Ru, and can change or remove the moments, and with them the order and any gap."]}}